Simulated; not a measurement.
{"formula": "PbNiPuO6", "space_group": "P-31c", "property": "orbital make-up of the electronic states", "method": {"name": "r²SCAN+U (U = 2.4 eV on Ni and 1 eV on Pu), with Löwdin's projections of the states", "program": "dft", "known_error": "We haven't tested it with a U on an f shell, and without a U another choice of orbitals often changes a share by 10 to 60% of itself, and typically moves a centre by 0.1 eV, or by 0.3 for an early metal's d and 0.7 for a metal's p."}, "notes": ["The DFT code projects the states on free atoms' orbitals, made orthogonal by Löwdin's method, and our own script averages over energy, so counts and shares are approximate.", "A shell's centre is the mean energy of the middle 80% of its filled states, over all its element's atoms, and its marks are the means around their 10% and 90% points. Its count includes its share of the bonds, so a formally empty shell has one too.", "What a shell has below the lowest energy that is counted, as in the 2s bands of N, O and F, is left out, so its count can be short.", "Energies are from the valence-band top, and states are counted down to −12 eV, or −17 for Pb 6s. A shell may have gaps between its marks, so its centre is a mean and needn't be a level. Weight in a distant band can pull a mark far out, and the centre too.", "The U lowers the filled states of the shell that it acts on and raises the empty ones, so these figures depend on its size.", "In reality the 5f states of Pu are much changed by spin–orbit coupling and by correlation, which are left out, so their figures are only a rough guide.", "The shares of the highest filled and the lowest empty state are means over any states that are degenerate with them. Those within 0.3 eV can differ, since a flatter band nearby can outweigh that state.", "The rest of the states lies in shells that aren't named, such as most elements' outer s, or in no orbital, as between the atoms. Most metals' empty p shells aren't projected on, so their neighbours' counts and shares take in part of that weight.", "The d shell of Pu is wide enough to take in part of the neighbours' states, so its weight in the filled states can be too high.", "These states are calculated without spin–orbit coupling, which would split Pb 6p.", "The remaining notes are on the crystal's structure and ground state.", "In our tests on oxides, the gap in r²SCAN with a U missed measured ones by 0.5 eV on average, and was about as often too wide as too narrow.", "With spin–orbit coupling a gap in r²SCAN+U is usually too narrow, so it needn't be nearer the real one than the gap without.", "r²SCAN+U can choose the wrong magnetic order, or give one to a crystal that really has none."], "caution": "The crystal's structure or ground state is in some doubt; see the notes after the results.", "values": {"filled_shells": {"Pb 6s": {"electrons_per_atom": 1.0, "centre_eV": -7.39, "lower_mark_eV": -10.8, "upper_mark_eV": -3.5}, "Pb 6p": {"electrons_per_atom": 0.8, "centre_eV": -4.16, "lower_mark_eV": -5.4, "upper_mark_eV": -1.6}, "Ni 3d": {"electrons_per_atom": 8.2, "centre_eV": -2.83, "lower_mark_eV": -5.2, "upper_mark_eV": -0.8}, "Pu 6d": {"electrons_per_atom": 1.6, "centre_eV": -3.93, "lower_mark_eV": -5.8, "upper_mark_eV": -1.9}, "Pu 5f": {"electrons_per_atom": 4.7, "centre_eV": -1.96, "lower_mark_eV": -3.8, "upper_mark_eV": -0.5}, "O 2p": {"electrons_per_atom": 4.7, "centre_eV": -2.72, "lower_mark_eV": -5.1, "upper_mark_eV": -0.8}}, "shares_within_0.3_eV_of_the_valence_band_top_percent": {"Pu 5f": 52, "O 2p": 38, "Ni 3d": 4, "Pb 6s": 1, "Pu 6d": 1, "Pb 6p": 1, "the rest": 3}, "shares_within_0.3_eV_of_the_conduction_band_bottom_percent": {"Pu 5f": 62, "O 2p": 22, "Pb 6s": 8, "Ni 3d": 2, "Pu 6d": 1, "the rest": 5}, "shares_of_the_highest_filled_state_percent": {"Pu 5f": 51, "O 2p": 45, "Ni 3d": 1, "the rest": 3}, "shares_of_the_lowest_empty_state_percent": {"Pu 5f": 51, "O 2p": 24, "Pb 6s": 15, "Ni 3d": 1, "Pu 6d": 1, "the rest": 6}}, "structure": {"cell": {"a": 5.251, "c": 9.501}, "sites": [["Pb", "2b", 0, 0, 0], ["Ni", "2c", "1/3", "2/3", 0.25], ["Pu", "2d", "2/3", "1/3", 0.25], ["O", "12i", -0.0014, 0.3445, 0.6313]], "relaxed_in": "r²SCAN+U (U = 2.4 eV on Ni and 1 eV on Pu)", "starting_structure": "a calculated one from the Alexandria database"}, "ground_state": {"method": "r²SCAN+U", "program": "dft", "energy_above_hull_meV_per_atom": 143, "magnetic_order": "antiferromagnetic"}, "notes_on_the_results": {"notes": ["The remaining notes are on the crystal's structure and ground state.", "The ground state's moments on plutonium are the spins alone, without the orbital moments that spin–orbit coupling brings. The real moments on plutonium, and their order, may be quite different, or they may vanish.", "The electrons with a U may settle in several states, and this is the lowest that a search found in this cell."]}, "run_times": {"this_property": ["r²SCAN+U single point with density of states (18 atoms, 108 k-points, 864-point k-mesh for the density of states, spin-polarised): 1.8 min on 16 vCPUs (Intel Xeon)."]}}